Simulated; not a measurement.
{"formula": "InV4Se8", "space_group": "F-43m", "property": "a calculation that gave no result", "of": {"calculation": "a fit to the energies of spin orders", "settings": {"transition": "Curie"}}, "method": {"name": "a fit to the energies of spin orders, for the crystal as relaxed in r²SCAN", "program": "The DFT code for the ground state"}, "notes": ["The remaining notes are on the crystal's structure and ground state.", "r²SCAN can choose the wrong magnetic order, or give one to a crystal that really has none."], "caution": "Some of these results are doubtful; see the notes after them.", "structure": {"cell": {"a": 10.506}, "sites": [["In", "4a", 0, 0, 0], ["V", "16e", 0.3907, 0.3907, 0.3907], ["Se", "16e", 0.1406, 0.1406, 0.1406], ["Se", "16e", 0.6249, 0.6249, 0.6249]], "relaxed_in": "r²SCAN", "starting_structure": "a calculated one, made by putting other elements into a structure from the Materials Project or the Crystallography Open Database and relaxing it with the learned potential PET-OMat"}, "ground_state": {"method": "r²SCAN", "program": "dft", "energy_above_hull_meV_per_atom": 0, "magnetic_order": "ferromagnetic"}, "notes_on_the_results": {"notes": ["Those differ slightly, which adds to the error of any difference between the runs, and can by itself fail a check.", "The calculation in r²SCAN gave no ordering temperature. The couplings were to be fitted to the energies of collinear orders. 11 runs were made, in cells of up to 26 atoms, of which 5 are left out, for moments that changed their sizes or directions. The k-meshes have 32 to 64 points. The order's distortion, which is averaged out of the structure, is left out of these runs too. It lowers the calculated order, so the model can understate that order's stability and its ordering temperature. That leaves too few to fix the couplings, so there are no values. Spins that turn over or change size with their order don't follow a Heisenberg model.", "The remaining notes are on the crystal's structure and ground state.", "A distortion to a lower symmetry strains the crystal by up to 0.6% and shifts atoms by up to 0.04 Å, which is averaged out in the structure that is given.", "Calculated moments can open a gap as narrow as this crystal's in one that is really a metal, as r²SCAN's do in TaSe₂, though a real gap may also be wider."]}, "run_times": {"this_calculation": ["r²SCAN single point, 4 runs (spin-polarised): from 28 s to 61 s (both of those: 13 atoms, 4×4×4 k-mesh) on 4 vCPUs (AMD EPYC), summing to 3.2 min.", "r²SCAN single point, 6 runs (26 atoms, spin-polarised): from 24 s to 70 s (both of those: 36 k-points) on 16 vCPUs (AMD EPYC), summing to 4.6 min.", "r²SCAN single point (26 atoms, 32 k-points, spin-polarised): 4.8 min on 4 vCPUs (AMD EPYC).", "Together these used 1.8 vCPU-hours."]}}